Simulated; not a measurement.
{"formula": "La5SnBi2", "space_group": "Pbam", "property": "electric field gradients and quadrupole couplings", "method": {"name": "r²SCAN+rVV10", "program": "dft", "known_error": "In our tests on 74 crystals, none a known magnet or with a U, 83 quadrupole couplings lay typically 10% from the measured ones, but small ones can be far off, and in four salts with nearly degenerate d orbitals Fe's Mössbauer splittings were mostly 1.6 to 3 times too large."}, "notes": ["The gradients are for atoms at rest. Vzz is the tensor's principal value of largest size. A coupling is the size of eQVzz/h, for the isotope's tabulated quadrupole moment Q (Stone, IAEA, INDC(NDS)-0833, 2021, and for Bi arXiv:2503.19488). A site's number counts its element's sites in the structure's order. The gradients are calculated with harder PAW data than usual, which can change the gradients at elements other than Bi by about a tenth.", "Spin–orbit coupling is left out, which can move the gradients at and beside Sn and Bi. In our tests it moved some heavy elements' by next to nothing, and Bi's in Bi₂Se₃ by over half.", "At La1, La2, La3 and Sn, a coarser mesh of k-points may change the gradient by up to a quarter, or by 0.04 × 10²¹ V/m² where it is small."], "caution": "Some of these results are doubtful; see the notes after them.", "values": {"sites": {"La1": {"Vzz_1e21_V_per_m2": 19.6, "asymmetry": 0.57, "isotope": "139La", "quadrupole_coupling_size_MHz": 97.7, "highest_NQR_line_MHz": 20.2}, "La2": {"Vzz_1e21_V_per_m2": 2.24, "asymmetry": 0.61, "isotope": "139La", "quadrupole_coupling_size_MHz": 11.1, "highest_NQR_line_MHz": 2.29}, "La3": {"Vzz_1e21_V_per_m2": -6.64, "asymmetry": 0.71, "isotope": "139La", "quadrupole_coupling_size_MHz": 33.1, "highest_NQR_line_MHz": 6.71}, "Sn": {"Vzz_1e21_V_per_m2": 11.9, "asymmetry": 0.44}, "Bi": {"Vzz_1e21_V_per_m2": -9.08, "asymmetry": 0.64, "Vzz_axis": "along c", "isotope": "209Bi", "quadrupole_coupling_size_MHz": 92.7, "highest_NQR_line_MHz": 14.9}}}, "structure": {"cell": {"a": 8.672, "b": 13.212, "c": 4.806}, "sites": [["La", "2a", 0, 0, 0], ["La", "4g", 0.1478, 0.2854, 0], ["La", "4h", 0.2162, 0.5664, 0.5], ["Sn", "2c", 0, 0.5, 0], ["Bi", "4h", 0.0841, 0.8242, 0.5]], "relaxed_in": "r²SCAN+rVV10", "starting_structure": "a calculated one from the Alexandria database"}, "ground_state": {"method": "r²SCAN+rVV10", "program": "dft", "energy_above_hull_meV_per_atom": 45, "magnetic_order": "antiferromagnetic", "kind_of_order_is_decided_in_this_method": false}, "notes_on_the_results": {"notes": ["At Bi, a coarser mesh of k-points changes the gradient by 7%.", "The gradients are those of the magnetic state, whose order, uneven filling of the orbitals or slight distortion can give a site a gradient or an asymmetry that the structure's symmetry forbids. Where it makes a site's atoms differ, the largest is given. Vzz runs from −9.08 to −8.76 at Bi and from −6.64 to −6.44 at La3. An NQR line leaves out the hyperfine field of that order, which would split it.", "The remaining notes are on the crystal's structure and ground state.", "The magnetic order is undecided, since the lowest states are too close to rank with confidence. DFT often gives a metal weak moments that the real one lacks, so this one's may not be real.", "In its magnetic order, a distortion shifts atoms by up to 0.01 Å, which is averaged out in the structure that is given."]}, "run_times": {"this_property": ["r²SCAN+rVV10 single point with electric field gradients, with its SCF unconverged (32 atoms, 96 k-points, spin-polarised, 800 eV cutoff): 58 min on 32 vCPUs (AMD EPYC).", "r²SCAN+rVV10 single point with electric field gradients, with its SCF unconverged, 2 runs (32 atoms, 60 k-points, spin-polarised, 800 eV cutoff): 92 min to 2.8 h each on 16 vCPUs (AMD EPYC).", "r²SCAN+rVV10 single point with electric field gradients, 2 runs (32 atoms, spin-polarised, 800 eV cutoff): 36 min (60 k-points) and 40 min (96 k-points) on 32 vCPUs (AMD EPYC).", "r²SCAN+rVV10 single point (32 atoms, 84 k-points, spin-polarised): 18 min on 16 vCPUs (AMD EPYC).", "Together these used 146 vCPU-hours."]}}